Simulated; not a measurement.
{"formula": "La3YCu2O8", "space_group": "P4mm", "property": "band gap and magnetic moments under pressure", "method": {"name": "r²SCAN, from cells of slightly less and more volume with the shape and atoms relaxed, at 0 K", "program": "dft", "known_error": "In our tests of r²SCAN on nine mostly stiff crystals without moments, the gap's dE/d ln V was on average 1.0 eV from the measured one and its dE/dP 7 meV per GPa, though a soft crystal's error per GPa can be many times that, and those tests say nothing of a magnet's slopes."}, "notes": ["The remaining notes are on the crystal's structure and ground state.", "r²SCAN can choose the wrong magnetic order, or give one to a crystal that really has none."], "caution": "Some of these results are doubtful; see the notes after them.", "structure": {"cell": {"a": 3.952, "c": 12.393}, "sites": [["La", "1a", 0, 0, 0], ["La", "1a", 0, 0, 0.3035], ["La", "1b", 0.5, 0.5, 0.5125], ["Y", "1b", 0.5, 0.5, 0.8048], ["Cu", "1a", 0, 0, 0.6671], ["Cu", "1b", 0.5, 0.5, 0.1518], ["O", "2c", 0.5, 0, 0.1515], ["O", "2c", 0.5, 0, 0.4078], ["O", "2c", 0.5, 0, 0.665], ["O", "2c", 0.5, 0, 0.8953]], "relaxed_in": "r²SCAN", "starting_structure": "a guess, made by putting other elements into another crystal's structure, and relaxing or resizing it with learned potentials"}, "values": {"gap_slope_with_pressure_meV_per_GPa": 1.0, "gap_slope_with_log_volume_eV": -0.14, "least_direct_gap_slope_with_log_volume_eV": -0.12, "log_moment_slope_with_log_volume": 0.14, "hydrostatic_bulk_modulus_GPa": 142}, "ground_state": {"method": "r²SCAN", "program": "dft", "energy_above_hull_meV_per_atom": 17, "band_gap_eV": 0.11, "magnetic_order": "antiferromagnetic"}, "notes_on_the_results": {"notes": ["With 1% less and more volume (steps of 0.01 in ln V), and the shape and atoms relaxed, in the same magnetic order, the pressure changes by +1.46 and −1.39 GPa, which is a bulk modulus of 142 GPa. Each 1% of volume changes a by 0.28% and c by 0.44%.", "The r²SCAN gap changes by 0 meV when squeezed and by −2 meV when stretched, so dE/d ln V is −0.14 eV and dE/dP is 1.0 meV per GPa. The two sides differ, so that slope is rough.", "The least direct gap changes by +1 meV when squeezed and by −2 meV when stretched, so its dE/d ln V is −0.12 eV and its dE/dP is 0.9 meV per GPa.", "The integral of the spin density's size, which is 0.10 μB per atom, changes by −0.14% when squeezed and by +0.13% when stretched, so d ln m/d ln V is 0.14.", "A slope of under 1 eV in the volume is within the method's error, so even its sign is unsure.", "The remaining notes are on the crystal's structure and ground state.", "Without a U, the gap in r²SCAN of a compound with moments on an open d shell can be several times too narrow."]}, "run_times": {"this_property": ["r²SCAN relaxation in a fixed cell, 6 runs (28 atoms, 100 k-points, spin-polarised): from 51 s (2 steps) to 1.7 min (5 steps) on 16 vCPUs (AMD EPYC), summing to 8.0 min.", "r²SCAN single point with band energies, 3 runs (28 atoms, 100 k-points, bands at 96 k-points, spin-polarised): 78 to 92 s each on 16 vCPUs (AMD EPYC), summing to 4.3 min.", "Together these used 3.3 vCPU-hours."]}}